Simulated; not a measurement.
{"material": "amorphous SiO₂/largely crystalline HfO₂ with an oxide layer of 50% Al and 50% Dy", "family": "dipole layers between amorphous silica and largely crystalline hafnia", "design": {"dopant": "Al", "codopant": "Dy", "share": 50}, "added_cations_1e14_per_cm2": {"Al": 3.63, "Dy": 3.63}, "method": "Learned potentials made this structure. NEP89 quenched the two films, and PET-MAD relaxed them, and then, with every mass set to 25 u, melted the middle of the stack at 5000 K, held it at 3200 K for 4.5 ps, cooled it to 1400 K in 9 ps and then to 100 K, and relaxed it. r²SCAN in our DFT code at 500 eV (PAW, Γ point, dipole correction) then relaxed it for up to 12 steps, towards 0.12 eV/Å. Atoms tagged 0 stayed where the potentials put them, and those tagged 2 moved as one body. The undoped stacks' and crystalline oxides' values were calculated beforehand in our DFT code, with the same PAW files. A threshold shift is the vacuum step of a blank, which is the same stack with a layer of HfO₂, less this stack's. The learned potential is poor for open 4f shells, so it melted Y in place of Dy, and only the DFT relaxation tells the two apart. There Dy is trivalent, with its 4f electrons held in the core, so their levels are left out of the gap.", "check_against_measurements": "This method missed its check: for six elements, differences between mean shifts were 0.32 V off, where 0.25 was allowed and predicting no change gives 0.44. That supports a large change's direction, and not its size. The other quantities are unchecked. Measured with Al alone, in other stacks: +40 mV for each 10¹⁴/cm² (Suarez-Segovia et al., IEEE Electron Device Letters), and +0.12 V for 0.56 nm of its oxide (Zheng et al., IEEE Transactions on Electron Devices, 2022). Measured with Dy alone, in other stacks: about −0.25 V from a 1 nm cap, of which an unknown share reached the interface (Van Elshocht et al., Journal of Vacuum Science and Technology B 27, 209, 2009).", "limits": "There is no silicon channel, gate metal or fixed charge, and the layer was put at the interface by hand. The potentials have no explicit long-range electrostatics. PET-MAD's energies favour large dipoles more than r²SCAN's do, so it probably exaggerates differences between layers. The slab's free faces can set its gap. The melt's height is fixed by an assumed volume for each oxide, which the added thickness mostly repeats.", "note": "This is one small glass. Its step scatters from glass to glass by 0.6 to 1.2 V, depending on the layer, so only the mean of many is a prediction. A state's shares are as our DFT code divides it among the atoms, and another division would give other shares.", "caution": "Some of these results are doubtful; see the notes after them.", "zero_of_the_shifts": "The blank only adds HfO₂ to HfO₂, which should shift nothing, yet its vacuum step lies 0.26 ± 0.05 V from that of the stack with no layer, for an unknown cause. So the zero of these shifts is unsure by about that much, and those from the blank were mostly more negative than the measured ones. This layer's mean shift is negative from the blank and positive from the stack with no layer, so the calculation doesn't show which way it moves a threshold.", "threshold_shift_of_all_cells_V": {"mean": -0.203, "standard_error": 0.077, "cells": 127, "mean_from_the_stack_with_no_layer": 0.067}, "r2SCAN": {"vacuum_step_hafnia_less_silica_eV": -1.243, "slab_gap_eV": 4.394, "highest_filled_state_shares": {"O": 0.96, "Si": 0.0, "Hf": 0.04, "Dy": 0.0, "Al": 0.0}, "lowest_empty_state_shares": {"O": 0.42, "Si": 0.0, "Hf": 0.56, "Dy": 0.01, "Al": 0.0}, "threshold_shift_V": -0.397, "largest_force_left_eV_per_angstrom": 0.095, "dopants": {"Al": {"effective_coordination_number": 3.98, "oxygen_bond_angstrom": 1.769, "share_of_its_oxygens_on_Si": 0.43, "share_of_its_oxygens_on_Hf": 0.5}, "Dy": {"effective_coordination_number": 5.52, "oxygen_bond_angstrom": 2.267, "share_of_its_oxygens_on_Si": 0.36, "share_of_its_oxygens_on_Hf": 0.68}}, "Si_O_Si_bridges": 41, "oxygens_on_one_Si": 14, "O_O_bonds": 0}, "HSE06_on_that_structure": {"vacuum_step_hafnia_less_silica_eV": -1.344, "slab_gap_eV": 5.456}, "structure_from_the_learned_potentials": {"cell_angstrom": [10.5, 10.5, 29.0], "elements": "O O Si O Si O Si O O O O Si O Si O O Si O O O O O O Si O O O O Si O O O Si Si Si O O Si O O Si O Si O O Si Si O O Si O Si Si O Si Si O O O O O O O O O O O Si O O Si Si O O Hf Hf O O O Hf Hf O O O O Hf Hf O Hf O Hf Hf O O O O O O O Hf Hf O O O O O O O O O Hf Hf O O O Hf Hf O O Hf O Hf O O O O Hf O Hf Hf O Hf Hf O O O O O Hf O Hf O O O Dy Dy O O O O Dy O Al Al O Dy O O Al O O O Al O", "tags": "00001100111011010101000000110000100001011011001110101111010001100100101011122122111212212221211121221111211112211212122221222111222112221212122111111111111111111111", "positions_angstrom": [[2.664, 7.051, 7.568], [5.564, 3.476, 8.039], [6.219, 0.589, 7.069], [2.446, 10.055, 8.979], [5.102, 4.072, 11.856], [7.582, 1.547, 10.706], [6.163, 3.412, 6.538], [1.375, 8.033, 5.535], [6.642, 9.717, 10.2], [6.2, 8.381, 12.815], [0.098, 7.364, 12.564], [8.824, 4.387, 7.356], [2.606, 6.407, 16.82], [1.091, 3.418, 18.909], [7.292, 1.156, 8.181], [0.074, 4.872, 12.001], [5.41, 6.345, 6.045], [3.956, 7.179, 9.902], [6.736, 7.254, 5.736], [0.466, 9.096, 10.615], [0.376, 8.959, 7.786], [8.032, 5.595, 8.036], [9.531, 3.603, 8.597], [0.558, 3.048, 8.619], [3.46, 4.846, 8.617], [6.916, 9.828, 6.334], [6.666, 3.663, 12.099], [9.078, 10.149, 9.359], [0.179, 8.973, 6.188], [4.008, 6.889, 5.351], [3.392, 2.081, 8.639], [5.607, 4.732, 5.721], [0.26, 3.295, 11.748], [7.649, 8.38, 6.526], [3.836, 6.4, 8.495], [9.908, 4.815, 6.216], [5.872, 1.86, 6.072], [10.208, 8.846, 12.098], [5.21, 6.528, 7.644], [9.292, 2.724, 12.141], [2.914, 2.292, 13.093], [7.77, 8.082, 8.137], [3.707, 6.729, 11.44], [9.665, 7.34, 9.463], [9.162, 8.438, 5.889], [3.307, 0.58, 8.017], [8.144, 6.842, 9.081], [7.278, 6.898, 10.423], [0.623, 4.12, 17.519], [0.934, 4.253, 6.11], [4.048, 3.46, 12.915], [4.21, 3.451, 8.903], [7.614, 0.358, 9.6], [3.171, 1.082, 12.083], [10.1, 8.902, 9.19], [7.698, 2.378, 12.066], [0.987, 2.714, 5.489], [4.66, 3.476, 10.439], [1.383, 4.032, 7.64], [1.86, 5.415, 5.477], [4.829, 0.07, 7.765], [0.849, 2.951, 10.241], [3.606, 8.182, 12.23], [2.594, 0.757, 6.562], [7.766, 3.491, 6.557], [1.342, 2.788, 12.877], [0.278, 0.039, 5.681], [2.464, 6.873, 5.948], [2.237, 6.098, 11.526], [0.528, 1.597, 7.87], [1.009, 6.033, 12.602], [1.073, 1.298, 6.34], [7.062, 5.884, 16.338], [9.373, 0.987, 14.959], [1.071, 6.205, 18.165], [2.582, 8.677, 23.228], [1.112, 8.68, 21.835], [9.118, 8.669, 15.084], [9.083, 8.688, 21.628], [2.584, 1.675, 23.228], [0.952, 0.236, 18.21], [10.383, 0.004, 19.998], [5.072, 5.187, 17.732], [1.436, 10.428, 23.649], [2.064, 4.652, 19.347], [2.583, 5.173, 23.226], [10.5, 3.426, 22.113], [4.6, 1.058, 17.534], [7.837, 5.179, 23.212], [3.881, 6.926, 23.598], [5.246, 6.928, 22.122], [3.928, 1.471, 19.431], [3.88, 10.426, 23.603], [8.419, 3.317, 15.905], [9.991, 1.692, 17.91], [1.229, 0.67, 16.246], [9.083, 1.678, 21.63], [7.926, 0.044, 19.243], [1.115, 5.176, 21.83], [5.244, 10.427, 22.125], [4.008, 5.292, 19.515], [10.394, 9.123, 17.728], [5.111, 10.374, 19.935], [10.081, 6.434, 16.88], [3.829, 8.681, 21.642], [0.518, 9.937, 12.979], [10.398, 7.098, 19.765], [4.659, 3.346, 19.872], [5.829, 2.936, 15.644], [6.358, 8.679, 21.829], [5.247, 3.427, 22.122], [4.727, 1.258, 15.56], [4.747, 8.42, 17.793], [6.361, 1.676, 21.836], [2.047, 2.111, 18.773], [0.002, 6.928, 22.111], [9.305, 8.775, 19.458], [9.134, 6.931, 23.58], [6.69, 10.426, 23.647], [7.836, 8.679, 23.214], [9.086, 5.18, 21.627], [5.16, 6.94, 16.545], [1.436, 3.428, 23.649], [9.132, 10.43, 23.591], [3.832, 1.674, 21.642], [2.642, 10.189, 19.177], [0.295, 9.83, 15.026], [3.067, 1.936, 14.674], [7.838, 1.676, 23.218], [10.498, 10.43, 22.115], [3.881, 3.423, 23.598], [8.45, 7.385, 16.497], [8.766, 1.826, 19.491], [6.361, 5.179, 21.828], [6.691, 3.431, 23.643], [1.439, 6.925, 23.644], [5.081, 6.922, 20.055], [9.131, 3.429, 23.584], [3.799, 8.566, 19.577], [3.832, 5.174, 21.642], [6.772, 3.981, 17.03], [1.114, 1.679, 21.833], [6.692, 6.93, 23.642], [10.389, 3.234, 19.974], [0.054, 2.598, 15.958], [6.413, 9.928, 17.829], [4.871, 10.085, 14.42], [7.433, 3.014, 18.634], [6.846, 0.601, 15.941], [1.694, 8.519, 15.116], [7.347, 9.693, 14.188], [2.622, 7.036, 19.325], [7.801, 1.873, 15.114], [2.351, 6.937, 15.179], [6.555, 8.329, 15.886], [2.529, 9.896, 11.077], [4.153, 7.215, 14.798], [1.595, 5.811, 14.076], [4.652, 8.518, 13.658], [7.297, 1.525, 13.414], [4.861, 5.702, 11.923], [8.609, 9.05, 12.102], [7.091, 8.418, 11.289], [7.833, 8.107, 18.244]]}, "structure_after_r2SCAN": {"cell_angstrom": [10.5, 10.5, 29.0], "elements": "O O Si O Si O Si O O O O Si O Si O O Si O O O O O O Si O O O O Si O O O Si Si Si O O Si O O Si O Si O O Si Si O O Si O Si Si O Si Si O O O O O O O O O O O Si O O Si Si O O Hf Hf O O O Hf Hf O O O O Hf Hf O Hf O Hf Hf O O O O O O O Hf Hf O O O O O O O O O Hf Hf O O O Hf Hf O O Hf O Hf O O O O Hf O Hf Hf O Hf Hf O O O O O Hf O Hf O O O Dy Dy O O O O Dy O Al Al O Dy O O Al O O O Al O", "tags": "00001100111011010101000000110000100001011011001110101111010001100100101011122122111212212221211121221111211112211212122221222111222112221212122111111111111111111111", "positions_angstrom": [[2.664, 7.051, 7.568], [5.564, 3.476, 8.039], [6.219, 0.589, 7.069], [2.446, 10.055, 8.979], [5.215, 4.041, 11.818], [7.71, 1.577, 10.65], [6.163, 3.412, 6.538], [1.375, 8.033, 5.535], [6.724, 9.73, 10.223], [6.392, 8.304, 12.769], [0.261, 7.26, 12.512], [8.824, 4.387, 7.356], [2.995, 6.185, 16.672], [1.52, 3.184, 18.692], [7.292, 1.156, 8.181], [0.238, 4.79, 12.014], [5.41, 6.345, 6.045], [4.027, 7.2, 9.875], [6.736, 7.254, 5.736], [0.574, 9.029, 10.566], [0.376, 8.959, 7.786], [8.032, 5.595, 8.036], [9.531, 3.603, 8.597], [0.558, 3.048, 8.619], [3.46, 4.846, 8.617], [6.916, 9.828, 6.334], [6.759, 3.587, 12.102], [9.138, 10.143, 9.36], [0.179, 8.973, 6.188], [4.008, 6.889, 5.351], [3.392, 2.081, 8.639], [5.607, 4.732, 5.721], [0.384, 3.217, 11.763], [7.649, 8.38, 6.526], [3.836, 6.4, 8.495], [9.908, 4.815, 6.216], [5.872, 1.86, 6.072], [10.383, 8.745, 12.059], [5.21, 6.528, 7.644], [9.412, 2.681, 12.162], [3.086, 2.24, 13.069], [7.77, 8.082, 8.137], [3.849, 6.696, 11.404], [9.694, 7.325, 9.437], [9.162, 8.438, 5.889], [3.307, 0.58, 8.017], [8.173, 6.838, 9.061], [7.329, 6.874, 10.408], [1.039, 3.897, 17.314], [0.934, 4.253, 6.11], [4.135, 3.474, 12.872], [4.21, 3.451, 8.903], [7.68, 0.362, 9.584], [3.33, 1.037, 12.048], [10.145, 8.887, 9.194], [7.82, 2.325, 12.052], [0.987, 2.714, 5.489], [4.728, 3.45, 10.417], [1.383, 4.032, 7.64], [1.86, 5.415, 5.477], [4.829, 0.07, 7.765], [0.899, 2.909, 10.228], [3.762, 8.129, 12.218], [2.594, 0.757, 6.562], [7.766, 3.491, 6.557], [1.474, 2.68, 12.892], [0.278, 0.039, 5.681], [2.464, 6.873, 5.948], [2.39, 6.034, 11.451], [0.528, 1.597, 7.87], [1.198, 5.952, 12.558], [1.073, 1.298, 6.34], [7.478, 5.688, 16.14], [9.674, 0.766, 14.854], [1.484, 5.959, 18.004], [3.065, 8.444, 23.025], [1.595, 8.447, 21.631], [9.433, 8.45, 14.895], [9.565, 8.455, 21.424], [3.067, 1.442, 23.024], [1.392, 0.045, 18.015], [10.842, -0.23, 19.79], [5.505, 4.989, 17.554], [1.919, 10.195, 23.445], [2.506, 4.4, 19.14], [3.066, 4.94, 23.022], [10.983, 3.193, 21.909], [4.973, 0.87, 17.378], [8.32, 4.946, 23.009], [4.364, 6.693, 23.394], [5.729, 6.694, 21.919], [4.345, 1.245, 19.266], [4.363, 10.193, 23.4], [8.831, 3.133, 15.77], [10.437, 1.507, 17.729], [1.622, 0.491, 16.06], [9.566, 1.444, 21.427], [8.373, -0.167, 19.04], [1.598, 4.943, 21.626], [5.727, 10.194, 21.921], [4.445, 5.063, 19.326], [10.754, 8.995, 17.446], [5.551, 10.141, 19.73], [10.506, 6.269, 16.711], [4.312, 8.448, 21.438], [0.779, 9.79, 12.917], [10.845, 6.914, 19.553], [5.108, 3.115, 19.672], [6.242, 2.781, 15.535], [6.841, 8.446, 21.625], [5.73, 3.193, 21.918], [5.052, 1.155, 15.436], [5.14, 8.181, 17.619], [6.843, 1.442, 21.632], [2.481, 1.882, 18.575], [0.484, 6.695, 21.907], [9.732, 8.576, 19.241], [9.616, 6.698, 23.377], [7.173, 10.192, 23.443], [8.318, 8.446, 23.01], [9.569, 4.946, 21.424], [5.566, 6.73, 16.359], [1.919, 3.194, 23.445], [9.614, 10.197, 23.387], [4.315, 1.441, 21.438], [3.065, 9.952, 18.99], [0.606, 9.606, 14.989], [3.346, 1.892, 14.636], [8.321, 1.443, 23.014], [10.981, 10.197, 21.912], [4.363, 3.19, 23.394], [8.848, 7.166, 16.324], [9.213, 1.612, 19.299], [6.843, 4.946, 21.624], [7.174, 3.198, 23.44], [1.922, 6.692, 23.44], [5.525, 6.693, 19.855], [9.614, 3.196, 23.38], [4.207, 8.323, 19.392], [4.315, 4.94, 21.438], [7.21, 3.813, 16.897], [1.597, 1.446, 21.629], [7.175, 6.696, 23.438], [10.843, 3.015, 19.782], [0.455, 2.4, 15.732], [6.795, 9.713, 17.671], [5.118, 9.964, 14.388], [7.888, 2.826, 18.488], [7.177, 0.43, 15.841], [2.074, 8.36, 14.98], [7.645, 9.53, 14.118], [3.043, 6.785, 19.17], [8.129, 1.706, 15.024], [2.702, 6.77, 15.068], [6.926, 8.146, 15.753], [2.638, 9.833, 11.077], [4.487, 7.047, 14.668], [1.847, 5.699, 13.994], [4.863, 8.432, 13.602], [7.496, 1.396, 13.36], [5.016, 5.674, 11.855], [8.788, 8.975, 12.046], [7.229, 8.4, 11.248], [8.245, 7.889, 18.073]]}, "notes_on_the_results": {"known_limit": "Where our DFT code holds a lanthanide's 4f shell in the core, it uses pslibrary's PAW files with an added f projector. That projector was set by agreement with VASP, so a repeat in VASP isn't wholly independent. "}, "run_times": ["melt and quench of 2 cells with the learned potential PET-MAD, 64 runs (164 atoms): 2,225 to 6,183 s each on 4 vCPUs (AMD EPYC, Intel Xeon).", "r²SCAN relaxation in our DFT code, 128 runs (164 atoms): 113 to 864 s each on 16 vCPUs (AMD EPYC, Intel Xeon).", "HSE06 single point in our DFT code, 4 runs (164 atoms): 510 to 821 s each on 16 vCPUs (AMD EPYC, Intel Xeon)."]}